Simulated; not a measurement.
{"what": "The passage of one K atom through monolayer 1H-MoSe₂ with a vacancy of one Mo and three of its Se neighbours (cut from the upper face).", "series": ["Metals through monolayer 1H-MoSe₂ with a vacancy of one Mo and three of its Se neighbours (cut from the upper face) (the metal changes)", "K through openings in monolayer 1H-MoSe₂ (the opening changes)"], "method": "Plane-wave PAW DFT in our DFT code, with a smooth cutoff about 450 eV, Gaussian smearing of 0.01 eV, a dipole correction and a search for lower electronic states at each minimum and top. Structures, and every value that names no other method, are from r²SCAN+rVV10 on Γ alone, at its own lattice constant. The values of HSE06+rVV10, rev-vdW-DF2, RPBE are single points at those structures, and not their own minima or saddles. HSE06's rVV10 has our DFT code's own fitted damping. RPBE has no dispersion. Each value under energies includes the change that r²SCAN+rVV10 gave on a Γ-centred 3×3 k-mesh. The periodic cell is neutral, with one guest, and the sheet free-standing, with no substrate, metal film or field. Energies are static, with no zero-point or thermal terms, and with collinear spin and no spin–orbit coupling.", "search": "The learned potential PET-MAD-S 1.6 proposed the structures: it dropped the atom on up to ten spots of each face (or of one, where they're alike) and put it at 16 random places in the sheet, all within 2.5 Å of the defect's middle, and relaxed 13 ways through, of which 1 had its minima relaxed in DFT. The minima and tops given here were then relaxed in r²SCAN+rVV10, with every atom free and the cell fixed, the tops by a climbing elastic band. The atom was also dropped into the widest channel in r²SCAN+rVV10 itself. The path is the lowest over all those hops, which may be joined through copies by symmetry. Hops that looked far lower than the highest weren't climbed. No path was tried on which the atom stays behind in place of one of the sheet's, so a lower route may exist. The landings and the path were chosen on the coarser k-mesh. In choosing the deepest minimum, one more within 0.15 eV of the lowest was also compared on the finer one.", "lab_check": "The barriers are unchecked, as we found no measured one for a metal's passage through a known opening. Against related measurements, mostly on supported sheets or bulk crystals, r²SCAN+rVV10 missed two of our marks. Taking a top under the free atom's energy plus 0.3 eV as passable, it gave 4 of 5 reported outcomes (3 of them inferred with DFT's help), but not the only one that was blocked, Au at bilayer silica. For K on graphene it gave a binding 46% (0.46 eV) stronger, and a height just over 7% lower, than those on graphite, against marks of 25% and 7%. It met our marks on 6 bond lengths in graphene's holes (1.2% off on average; 4 are EXAFS fits of N-doped carbon powders) and on adatoms' sites and magnetism (5 of 6 right, but not Co's site).", "known_errors": "The search can miss a lower path or minimum. A second one, with other random starts and twice the effort, moved 5 of 58 random cases' barriers by over 0.1 eV: one down by 0.4 eV (53%), and four up by 8 to 14%. Another learned potential led DFT to a barrier over 0.1 eV lower in 2 of 27 (by 4 to 5%), and to such a deeper minimum in 1 of 28 (by 7% of its binding). Cells about twice as large moved 10 barriers by 0.05 eV on average (1.5% of their mean, but 45% of the smallest), and their binding energies by up to 7%, though the cases that depend most on the k-mesh weren't among them. In 4 cases VASP, on the same structures, differed by up to 0.02 eV in the barrier (at most 8%) and up to 0.13 eV in the binding energy (29% of that one).", "definitions": "A minimum counts if the guest has pulled none of the sheet's atoms from its place and lies within 3.3 Å of the defect's axis, or else only where no other was found. A landing is the lowest such one that an atom dropped from that side relaxed into, which can lie within the sheet, or at which the proposed paths stopped at over 2.2 Å from the middle on that side, if the way from there has the same top. A barrier is the path's top over that landing, so it leaves out the energy to get away again afterwards. The binding energy is the free atom's and the empty sheet's, less that of the deepest minimum that counts, which needn't lie on the path. A height is over the sheet's middle plane, as that lies about the atom. The solid metal is bcc K.", "empty_sheet": {"cell": "Mo26Se51", "unstrained_lattice_constant_A": 3.304, "faces_are_alike": false, "widest_straight_channel_radius_to_the_nuclei_A": 1.8, "cell_moment_muB": {"r²SCAN+rVV10": 0.0, "HSE06+rVV10": 0.0, "rev-vdW-DF2": 0.0, "RPBE": 0.0}, "highest_filled_and_lowest_empty_level_from_the_upper_vacuum_eV": {"r²SCAN+rVV10": [-5.38, -4.5], "HSE06+rVV10": [-5.7, -4.41]}, "about": "This is the lowest form that was found from starts near the plain cut. One whose atoms have hopped to other sites could be lower.", "largest_move_as_the_opening_relaxed_A": 2.61, "rebuilt": "Its lowest form that was found, which is used here, has moved one Se from a height of -1.7 to 0.9 Å."}, "free_atom_moment_muB": {"r²SCAN+rVV10": 1.0, "HSE06+rVV10": 1.0, "rev-vdW-DF2": 1.0, "RPBE": 1.0}, "energies": {"barrier_from_above_eV": {"r²SCAN+rVV10": 2.58, "HSE06+rVV10": 2.31, "rev-vdW-DF2": 2.55, "RPBE": 2.62}, "barrier_from_below_eV": {"r²SCAN+rVV10": 2.56, "HSE06+rVV10": 2.4, "rev-vdW-DF2": 2.46, "RPBE": 2.46}, "binding_energy_eV": {"r²SCAN+rVV10": 2.82, "HSE06+rVV10": 2.83, "rev-vdW-DF2": 2.45, "RPBE": 2.1}, "top_over_the_free_atom_eV": {"r²SCAN+rVV10": -0.24, "HSE06+rVV10": -0.52, "rev-vdW-DF2": 0.11, "RPBE": 0.52}, "deepest_minimum_over_the_solid_metal_eV": {"r²SCAN+rVV10": -1.9}, "top_over_the_solid_metal_eV": {"r²SCAN+rVV10": 0.68}, "deepest_minimum_over_an_adatom_on_the_perfect_sheet_eV": {"r²SCAN+rVV10": -1.2, "HSE06+rVV10": -1.25, "rev-vdW-DF2": -1.18, "RPBE": -1.23}, "top_over_an_adatom_on_the_perfect_sheet_eV": {"r²SCAN+rVV10": 1.37, "HSE06+rVV10": 1.06, "rev-vdW-DF2": 1.38, "RPBE": 1.39}}, "agreement": {"barrier_from_above": "The 4 functionals span 0.31 eV (12% of r²SCAN+rVV10's value), and agree on the sign.", "binding_energy": "The 4 functionals span 0.73 eV (26% of r²SCAN+rVV10's value), and agree on the sign.", "top_over_the_free_atom": "The 4 functionals span 1.04 eV (433% of r²SCAN+rVV10's value), and differ in sign."}, "rates": {"about": "log₁₀ of the passages a second of an atom at the upper landing, by Arrhenius's law with an assumed, and not calculated, attempt frequency of 10¹³ per second. It leaves out getting away on the far side, and the atom's leaving by easier ways.", "at_100_C": {"r²SCAN+rVV10": -21.8, "HSE06+rVV10": -18.2, "rev-vdW-DF2": -21.4, "RPBE": -22.4, "spread_in_decades": 4.2}, "at_400_C": {"r²SCAN+rVV10": -6.3, "HSE06+rVV10": -4.3, "rev-vdW-DF2": -6.1, "RPBE": -6.6, "spread_in_decades": 2.3}}, "landing_from_above": {"height_A": 3.05, "nearest_neighbours_A": {"Se": [3.41, 3.41, 3.45, 3.54, 3.54], "Mo": [3.69, 3.74]}, "guest_hirshfeld_moment_muB": 0.01, "guest_bader_charge_e": 0.87, "largest_move_of_a_sheet_atom_A": 0.39, "cell_moment_muB": {"r²SCAN+rVV10": 1.0, "HSE06+rVV10": 1.0, "rev-vdW-DF2": 1.0, "RPBE": 1.0}, "highest_filled_and_lowest_empty_level_from_the_upper_vacuum_eV": {"r²SCAN+rVV10": [-4.55, -4.03], "HSE06+rVV10": [-4.93, -3.91]}}, "landing_from_below": {"height_A": -2.9, "nearest_neighbours_A": {"Se": [3.4, 3.4, 3.52, 3.52], "Mo": [3.63, 3.63]}, "guest_hirshfeld_moment_muB": 0.03, "guest_bader_charge_e": 0.86, "largest_move_of_a_sheet_atom_A": 0.14, "cell_moment_muB": {"r²SCAN+rVV10": 1.0, "HSE06+rVV10": 1.0, "rev-vdW-DF2": 1.0, "RPBE": 1.0}, "highest_filled_and_lowest_empty_level_from_the_upper_vacuum_eV": {"r²SCAN+rVV10": [-5.09, -4.57], "HSE06+rVV10": [-5.42, -4.5]}}, "top_of_the_path": {"height_A": -0.51, "nearest_neighbours_A": {"Se": [2.88, 2.88, 2.96], "Mo": [3.27, 3.27, 3.52, 3.52, 3.73, 3.74]}, "guest_hirshfeld_moment_muB": 0.02, "guest_bader_charge_e": 0.73, "largest_move_of_a_sheet_atom_A": 1.24, "cell_moment_muB": {"r²SCAN+rVV10": 1.0, "HSE06+rVV10": 1.0, "rev-vdW-DF2": 1.0, "RPBE": 1.0}, "highest_filled_and_lowest_empty_level_from_the_upper_vacuum_eV": {"r²SCAN+rVV10": [-5.23, -4.91], "HSE06+rVV10": [-5.43, -4.77]}, "energy_of_bending_the_sheet_alone_eV": 1.95}, "path": {"about": "From above to below, in r²SCAN+rVV10, without the finer mesh. Energies count from the landing from above, and the images' include the smearing's entropy.", "steps": [{"minimum_eV": 0.0, "height_A": 3.05, "nearest_neighbours_A": {"Se": [3.41, 3.41, 3.45, 3.54, 3.54], "Mo": [3.69, 3.74]}}, {"hop": "climbed", "top_eV": 0.11, "images_height_A": [3.05, 2.9, 2.75, 2.61, 2.53], "images_eV": [0.0, 0.03, 0.11, 0.08, 0.08], "images_cell_moment_muB": [1.0, 1.0, 1.0, 1.0, 1.0]}, {"minimum_eV": 0.08, "height_A": 2.53, "nearest_neighbours_A": {"Se": [3.36, 3.39, 3.46], "Mo": [3.6, 3.66]}}, {"hop": "climbed", "top_eV": 2.58, "images_height_A": [2.53, 2.82, 2.1, 1.4, 0.69, -0.51, -1.85, -3.04, -2.9], "images_eV": [0.08, 0.23, 0.76, 1.24, 1.85, 2.58, 1.85, 0.22, 0.03], "images_cell_moment_muB": [1.0, 1.0, 1.0, 1.0, 1.0, 1.0, 1.0, 1.0, 1.0]}, {"minimum_eV": 0.03, "height_A": -2.9, "nearest_neighbours_A": {"Se": [3.4, 3.4, 3.52, 3.52], "Mo": [3.63, 3.63]}}], "crosses_this_far_from_the_axis_A": 0.3}, "structures": {"about": "Cartesian positions in Å, from r²SCAN+rVV10, of the guest and of 24 of the sheet's atoms about its way.", "cell": [[14.866, 8.583, 0.0], [-14.866, 8.583, 0.0], [0.0, 0.0, 17.0]], "empty": ["Mo 3.38 0.04 -0.09", "Se 4.93 -0.96 1.61", "Se -3.30 1.85 1.64", "Se -3.29 1.95 -1.73", "Se 1.49 -0.78 -1.33", "Mo -1.69 2.83 -0.02", "Se 0.00 1.38 0.90", "Se -1.67 4.69 1.64", "Se -1.63 4.73 -1.67", "Mo 1.69 2.83 -0.02", "Se 3.30 1.85 1.64", "Se 3.29 1.95 -1.73", "Se 1.67 4.68 1.64", "Se 1.63 4.73 -1.67", "Mo -1.67 -2.89 -0.21", "Se 0.00 -3.60 1.54", "Se 0.00 -3.84 -1.81", "Mo 1.67 -2.88 -0.21", "Se 3.24 -3.75 1.56", "Se -3.24 -3.75 1.56", "Se -4.93 -0.96 1.61", "Se -4.98 -0.91 -1.74", "Mo -3.38 0.04 -0.09", "Se -1.49 -0.77 -1.32"], "landing_from_above": ["K -1.66 -0.92 2.97", "Mo 3.37 0.04 -0.06", "Se 4.93 -0.97 1.63", "Se -3.26 1.76 1.58", "Se -3.22 1.94 -1.71", "Se 1.39 -0.72 -1.21", "Mo -1.62 2.88 0.02", "Se 0.00 1.40 1.04", "Se -1.66 4.72 1.68", "Se -1.61 4.74 -1.67", "Mo 1.69 2.81 0.02", "Se 3.31 1.85 1.67", "Se 3.27 1.94 -1.70", "Se 1.67 4.69 1.66", "Se 1.62 4.72 -1.64", "Mo -1.76 -2.82 -0.26", "Se -0.03 -3.53 1.49", "Se 0.00 -3.79 -1.80", "Mo 1.73 -2.85 -0.19", "Se 3.27 -3.75 1.58", "Se -3.28 -3.72 1.55", "Se -4.91 -1.00 1.57", "Se -5.03 -0.95 -1.79", "Mo -3.36 -0.09 -0.19", "Se -1.62 -0.87 -1.68"], "landing_from_below": ["K 0.00 1.81 -2.94", "Mo 3.40 0.01 -0.11", "Se 4.94 -0.98 1.61", "Se -3.34 1.81 1.66", "Se -3.30 1.93 -1.73", "Se 1.52 -0.79 -1.38", "Mo -1.78 2.87 0.03", "Se 0.00 1.41 0.76", "Se -1.67 4.74 1.68", "Se -1.64 4.74 -1.66", "Mo 1.78 2.87 0.03", "Se 3.34 1.81 1.66", "Se 3.30 1.93 -1.73", "Se 1.67 4.74 1.68", "Se 1.64 4.74 -1.66", "Mo -1.66 -2.89 -0.22", "Se 0.00 -3.59 1.53", "Se 0.00 -3.85 -1.83", "Mo 1.66 -2.89 -0.22", "Se 3.24 -3.74 1.55", "Se -3.24 -3.74 1.55", "Se -4.94 -0.98 1.61", "Se -5.00 -0.93 -1.74", "Mo -3.40 0.01 -0.11", "Se -1.53 -0.80 -1.39"], "top_of_the_path": ["K -0.01 0.32 -0.46", "Mo 3.47 -0.15 -0.26", "Se 4.93 -1.05 1.55", "Se -3.24 1.63 1.60", "Se -2.99 1.97 -1.56", "Se 1.95 -1.09 -2.01", "Mo -1.55 3.09 0.34", "Se 0.00 2.07 1.92", "Se -1.71 4.95 1.91", "Se -1.54 4.79 -1.49", "Mo 1.57 3.07 0.33", "Se 3.25 1.68 1.62", "Se 3.01 1.98 -1.57", "Se 1.71 4.94 1.91", "Se 1.55 4.79 -1.48", "Mo -1.87 -2.92 -0.44", "Se -0.01 -3.39 1.26", "Se -0.01 -3.82 -1.96", "Mo 1.85 -2.91 -0.44", "Se 3.27 -3.71 1.46", "Se -3.29 -3.72 1.46", "Se -4.93 -1.06 1.54", "Se -5.16 -1.00 -1.87", "Mo -3.49 -0.17 -0.29", "Se -1.98 -1.10 -2.02"]}, "run_times": ["relaxation with r²SCAN+rVV10 in our DFT code (3 atoms): 7 s on 8 vCPUs (AMD EPYC).", "starting structures, relaxed by the learned potential PET-MAD-S 1.6 (77 atoms): 65 s on 4 vCPUs (AMD EPYC).", "r²SCAN+rVV10 relaxations in our DFT code, with searches for lower electronic states, 33 runs (77 to 78 atoms): 201 to 1,869 s each on 16 vCPUs (AMD EPYC, Intel Xeon).", "a search for resting places and paths, by the learned potential PET-MAD-S 1.6 (78 atoms): 943 s on 8 vCPUs (AMD EPYC).", "r²SCAN+rVV10 climbing elastic band in our DFT code, with a search for lower electronic states at its top, 2 runs (78 atoms): 1,476 to 6,151 s each on 16 vCPUs (AMD EPYC, Intel Xeon).", "single points in our DFT code, with searches for lower electronic states, by r²SCAN+rVV10, rev-vdW-DF2, RPBE, 6 runs (1 to 78 atoms): 61 to 8,864 s each on 16 vCPUs (AMD EPYC, Intel Xeon, Intel Xeon 6975P-C).", "HSE06+rVV10 single point in our DFT code, started from r²SCAN+rVV10's, with searches for lower electronic states, 3 runs (78 atoms): 117 to 155 s each on one H100.", "single points in our DFT code, with searches for lower electronic states, by r²SCAN+rVV10 (77 atoms): 469 s on 16 vCPUs (Intel Xeon).", "HSE06+rVV10 single point in our DFT code, started from r²SCAN+rVV10's, with searches for lower electronic states, 2 runs (1 to 77 atoms): 13 to 182 s each on one H200.", "r²SCAN+rVV10 relaxation of the solid metal in our DFT code (1 atoms): 17 s on 8 vCPUs (AMD EPYC)."]}